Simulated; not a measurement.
{"formula": "Sr6YMn(BO3)6", "space_group": "P-1", "property": "surface energy and band edges", "of": {"face": "(3 -1 0)", "termination": "2 O, with O at 0.16 Å beneath it as cut"}, "method": {"name": "r²SCAN+U (U = 1.7 eV on Mn) on a slab, with HSE06 for the band edges that are marked so", "program": "dft", "known_error": "Magnets with a gap are untested, and on ten faces of other crystals ionisation energies were on average 0.8 eV too low in r²SCAN and 0.4 eV off in HSE06, and up to 1.7 and 1.1 too low. No slab in those tests had a U."}, "notes": ["The slab was started in the crystal's magnetic order, and no other was tried at the face.", "The band edges are the crystal's own, and leave out the face's states in the gap.", "The moments are sizes, for each element's outermost atoms, however deep those lie. Each is within a sphere whose radius is about 0.4 of its atom's shortest bond, so a change in that bond at the face changes the value by that alone.", "The cut breaks 17.4 Sr–O (2.55 to 2.86 Å), 2.5 B–O (1.36 to 1.39 Å), 1.2 Mn–O (1.95 Å) and 1.2 Y–O (2.27 Å) bonds per nm², for the two new faces together.", "The slab is bare and stoichiometric. A learned potential (PET-OMat) chose its cut and starting positions, from which r²SCAN+U relaxed it, with its middle held. A reconstruction may have been missed.", "The remaining notes are on the crystal's structure and ground state.", "In our tests on oxides, the gap in r²SCAN with a U missed measured ones by 0.5 eV on average, and was about as often too wide as too narrow.", "r²SCAN+U can choose the wrong magnetic order, or give one to a crystal that really has none.", "With a U, an order of the d orbitals can distort a crystal far more than it really does."], "caution": "Some of these results are doubtful; see the notes after them.", "values": {"surface_energy_J_per_m2": 1.2, "ionisation_energy_eV": 5.05, "electron_affinity_eV": 3.56, "ionisation_energy_hse06_eV": 5.95, "electron_affinity_hse06_eV": 2.92, "gap_at_face_eV": 0.66, "filled_surface_states_above_valence_top_eV": 0.62, "empty_surface_states_below_conduction_bottom_eV": 0.2, "tensile_surface_stress_averaged_over_directions_N_per_m": 1.1, "outer_atoms_move_out_from_slab_middle_A": {"O": -0.24}, "moment_within_spheres_of_topmost_atoms_μB": {"Mn": 3.29}, "their_moment_within_spheres_in_the_crystal_μB": {"Mn": 3.4}}, "structure": {"cell": {"a": 7.629, "b": 7.636, "c": 7.786, "alpha": 104.65, "beta": 105.67, "gamma": 105.36}, "sites": [["Sr", "2i", 0.1648, 0.2639, 0.6536], ["Sr", "2i", 0.2703, 0.6494, 0.1625], ["Sr", "2i", 0.3487, 0.8311, 0.7356], ["Y", "1a", 0, 0, 0], ["Mn", "1h", 0.5, 0.5, 0.5], ["B", "2i", 0.0518, 0.3743, 0.2978], ["B", "2i", 0.2968, 0.0498, 0.3782], ["B", "2i", 0.3793, 0.2985, 0.0398], ["O", "2i", 0.008, 0.819, 0.7219], ["O", "2i", 0.0679, 0.5523, 0.8009], ["O", "2i", 0.183, 0.2779, 0.985], ["O", "2i", 0.2015, 0.9302, 0.4528], ["O", "2i", 0.2345, 0.5003, 0.4315], ["O", "2i", 0.2786, 0.9899, 0.1892], ["O", "2i", 0.4284, 0.2346, 0.4993], ["O", "2i", 0.442, 0.1862, 0.9215], ["O", "2i", 0.4926, 0.5627, 0.7892]], "relaxed_in": "r²SCAN+U (U = 1.7 eV on Mn)", "starting_structure": "a calculated one from the Materials Cloud three-dimensional crystals database, as copied in the data set Massive Atomic Diversity", "slab": {"atoms": 256, "thickness_A": 19.6, "surface_cell": {"a": 7.79, "b": 20.71, "gamma": 90.2}}}, "ground_state": {"method": "r²SCAN+U", "program": "dft", "energy_above_hull_meV_per_atom": 0, "magnetic_order": "ferromagnetic", "kind_of_order_is_decided_in_this_method": false}, "notes_on_the_results": {"notes": ["Relaxing forms new B–O bonds of 1.44 Å in place of severed ones.", "It moves B atoms by up to 1.0 Å, so the values are of a face that has rearranged, and may no longer end as it was cut.", "In HSE06 the crystal and the slab may have their open shells in different states, so its band edges are less sure.", "In the slab's middle, the orbitals that have a U started from the crystal's own filling. Near its faces they went on from a thinner slab's, which had started from that too. The free atoms were slightly shaken. Some or all of the outer Mn ions ended in another filling than the crystal's. The outer ions' other fillings weren't searched, and one may lie lower.", "The remaining notes are on the crystal's structure and ground state.", "The crystal's relaxation began in space group R-3 with 32 atoms in the primitive cell, and didn't keep that symmetry.", "The magnetic order is undecided, since the lowest states are too close to rank with confidence. The spins lie 7.6 Å or more apart and hardly couple, so they would be paramagnetic at all but the lowest temperatures.", "The gap depends on the order: in r²SCAN+U and on the same k-points, another state, with opposed spins and no net moment, has a gap that is 0.07 eV wider."]}, "run_times": {"this_property": ["The learned potential PET-OMat, first guess at the structure, which DFT may not use (32 atoms): 12 s on 4 vCPUs (AMD EPYC).", "The learned potential PET-OMat, screening and relaxations of candidate slabs, 6 runs: from 10 s (at most 96 atoms) to 15 min (at most 96 atoms, 13 faces) on 16 vCPUs (AMD EPYC), summing to 42 min.", "r²SCAN+U relaxation in a fixed cell, 8 runs (spin-polarised): from 55 s (32 atoms, 30 k-points, 7 steps) to 11 min (224 atoms, 3 k-points, cell with vacuum, 7 steps) on 16 vCPUs (AMD EPYC), summing to 33 min.", "r²SCAN+U relaxation in a fixed cell (256 atoms, 6 k-points, spin-polarised, cell with vacuum, 9 steps): 17 min on 32 vCPUs (AMD EPYC).", "r²SCAN+U single point, 10 runs (spin-polarised): from 15 s (32 atoms, 30 k-points) to 19 min (256 atoms, 8 k-points, cell with vacuum) on 16 vCPUs (AMD EPYC), summing to 42 min.", "r²SCAN+U single point with band energies, 3 runs (spin-polarised): from 17 s (32 atoms, 3×3×3 k-mesh, bands at 1 k-point) to 27 min (256 atoms, 8 k-points, bands at 11 k-points, cell with vacuum) on 16 vCPUs (AMD EPYC), summing to 40 min.", "HSE06 single point with band energies (32 atoms, 3×3×3 k-mesh, bands at 1 k-point, spin-polarised): 85 s on 16 vCPUs (AMD EPYC).", "HSE06 single point (160 atoms, 3 k-points, spin-polarised, cell with vacuum): 7.0 h on 32 vCPUs (Intel Xeon).", "Together these used 274 vCPU-hours.", "These runs were for 3 cuts of its faces together."]}}